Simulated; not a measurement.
{"step": "CoCp(CO)2* → CoCp(CO)* + CO*", "covered_by": "Co*, 9 in the cell, or 6.1 a nm²", "abbreviations": {"Cp": "cyclopentadienyl, C5H5"}, "face": "CoSi₂(111)", "about": "Part of a network of reactions for the thermal atomic layer deposition of CoSi2 on itself. The slab was cut from the crystal at rev-vdW-DF2's lattice (a = 5.349 Å), and is 10.7 Å thick, with its lowest 50% of atoms held and Si outermost. In rev-vdW-DF2 it had the lowest surface energy of 18 endings of 9 low-index faces that aren't polar, each in its smallest cell, at chemical potentials midway between those of the film's equilibria with its two neighbouring solids. In rev-vdW-DF2's tests of this slab with Cl, CO and an adatom, a finer k-mesh than the energies' moved an energy of adsorption by up to 0.02 eV (1.6%), a wider cell (where the site was the same) by 0.01 eV (1.2%), and more held layers by 0.09 eV (7.5%), where the percentages are of those energies' mean size.", "method": "Plane-wave PAW DFT in our DFT code. rev-vdW-DF2 made the structures and vibrations, from starts that learned potentials proposed, and r²SCAN+rVV10, optB88-vdW and RPBE are single points on those structures. optB88-vdW is close kin to rev-vdW-DF2, so their agreement shows little. RPBE has no dispersion, so it binds large fragments too weakly, to the slab and to each other. A star marks what is adsorbed. Energies are electronic, with no zero-point energy unless they say so. PET-MAD ran with D3 dispersion. The slab is Co48Si96, with its lowest 72 atoms held, in a cell of 1.49 nm² by 30 Å, with a dipole correction. Its k-mesh is 2×2 shifted for structures and 3×3 shifted for energies, which are extrapolated from a Gaussian smearing of 0.2 eV. Each energy had a search for lower electronic states. rev-vdW-DF2's also tested for a magnet, and the other methods have spin only where it found one. But r²SCAN+rVV10, which favours magnets, was tried with spin on this layer in any case. In a bond or a structure the slab's atoms are marked (s) and the layer's (l), and z is from the slab's highest atom under the layer alone. Atoms count as bonded within 1.22 times the sum of their covalent radii plus 0.1 Å, and hollows of different stacking aren't told apart. Wavenumbers are with the slab held still, so by the reduced mass the stretch of a bond to one of its atoms is too low, by up to about half where that atom is much the lighter. The layer is held still too, so the stretch of a heavy atom's bond to one of its light atoms can be several times too low. The layer serves as the surface. Its atoms stay near their places in the lowest arrangement found in which all touch the slab, and none of the slab's moves by over about 1.8 Å. Each energy is taken against that layer alone. Whatever the equation names is added to the whole layer. Whether such a layer would form, or last at a process's temperature, isn't tested here. Each reactant and product is at its lowest found, in a cell of its own with the whole layer.", "the_layer_alone_in_rev-vdW-DF2": {"copies_by_their_bonds": {"Co to 3 Co and 4 Si": 9}}, "search": "The learned potential PET-MAD began 18 scans and 40 guesses with the bonds half made, and refined the lowest. DFT tried 2 of its lowest paths, and a lower one may exist. Moves between sites are taken to be faster than the step.", "known_errors": ["Against 15 barriers of small molecules on Ru, Rh, Ir and NiAl, derived from measurements (three are those of functionals that match molecular beams, one of them RPBE), the mean absolute error was 0.41 eV (46% of the mean size) in rev-vdW-DF2, 0.50 (55%) in r²SCAN+rVV10, 0.35 (39%) in optB88-vdW and 0.16 (18%) in RPBE. On average rev-vdW-DF2 put the 7 from the gas 0.56 eV (77%) too low, the 5 splittings on the surface 0.29 eV (31%) too low and the 3 recombinations 0.28 eV (22%) too high. In rev-vdW-DF2, 29 differences between them of over 0.2 eV (0.87 on average) were 58% off, and 86% had the right sign. So rev-vdW-DF2 missed our pass mark (0.2 eV and 25%, with differences under 50% off and 85% right in sign). RPBE met it. Trends between faces are barely tested. No measured case had a halogen, a precursor or a large ligand, or was on Mo or a silicide.", "In all 26 whole reactions that were checked against tabulated enthalpies (of metal halides, carbonyls and RuO₄), all four methods put the way from the gaseous precursor to the film too far uphill, by a mean 1.6 to 1.9 eV a molecule (47% to 57% of the mean size). Their spread doesn't show this error, and how it's shared among the steps is unknown.", "That check is of clean faces. Among spectators only two values were checked, water's binding among O on Ru and CO's barrier to burning among O on Rh (with 0.44 of a layer, against the measured 0.5), and the mean absolute error was 0.18 eV (20% of the mean size) in rev-vdW-DF2, 0.33 (37%) in r²SCAN+rVV10, 0.18 (21%) in optB88-vdW and 0.27 (30%) in RPBE. These are too few for a pass.", "A lower arrangement may exist. A fragment that is no step's reactant has seldom had such a start.", "Of 161 random states and tops on covered faces, a search twice as long from another seed found one lower by over 0.1 eV for 29 (18%), by 1.12 eV at most, and only a higher one for 25. It found one for 1 of the 2 that had none.", "In 14 random cases with no spin in the narrower cells, VASP's r²SCAN+rVV10 gave the saddles' heights over their two ends within 0.008 eV of this program's on average (1.0% of their mean size), and 0.04 eV at worst."], "outcome": "The top is a saddle that was converged on DFT's forces, with a negative curvature along its mode. DFT relaxations from its two sides gave the structures before and after it. Those could stop at 0.05 eV/Å, so either may be a shelf and no true minimum.", "top_above_the_reactants_eV": {"covered": {"rev-vdW-DF2": 0.19, "r²SCAN+rVV10": 0.05, "optB88-vdW": 0.17, "RPBE": 0.08, "range": "0.14 eV, 114% of their mean size (0.14 eV without RPBE)"}, "clean": {"rev-vdW-DF2": 0.85, "r²SCAN+rVV10": 0.96, "optB88-vdW": 0.88, "RPBE": 1.04}}, "top_above_the_free_molecule_eV": {"covered": {"rev-vdW-DF2": -2.94, "r²SCAN+rVV10": -2.91, "optB88-vdW": -2.87, "RPBE": -1.25, "range": "1.69 eV, 68% of their mean size (0.07 eV without RPBE)", "signs": "agree"}, "clean": {"rev-vdW-DF2": -0.48, "r²SCAN+rVV10": -0.66, "optB88-vdW": -0.44, "RPBE": 1.09}}, "rise_of_the_top_from_the_clean_face_eV": {"rev-vdW-DF2": -2.46, "r²SCAN+rVV10": -2.24, "optB88-vdW": -2.43, "RPBE": -2.35, "range": "0.22 eV, 9% of their mean size (0.22 eV without RPBE)", "signs": "agree"}, "rates": {"about": "By transition-state theory, at kT/h over the highest in free energy of the top and the two sides, with no tunnelling, diffusion or count of equivalent paths. Where two fragments meet, a constant is per site, and is to be multiplied by both coverages. The adsorbate's atoms vibrate harmonically on a rigid slab, with imaginary modes and those under 50 cm⁻¹ raised to that, which understates the entropy of what is loosely bound. They leave out the layer's own vibrations and the entropy of its arrangements. The products apart have no energy here, so no rise to them is counted.", "°C": [200, 300, 400], "forward": {"rev-vdW-DF2_zero_point_change_to_the_top_eV": 0.0, "rev-vdW-DF2_prefactor_over_the_top_at_300_°C_per_s": "9.2e+12", "log10_rate_constant_per_s": {"rev-vdW-DF2": [10.9, 11.3, 11.6], "r²SCAN+rVV10": [12.4, 12.5, 12.6], "optB88-vdW": [11.1, 11.5, 11.7], "RPBE": [12.1, 12.3, 12.4], "range": [1.5, 1.2, 1.0], "range_without_RPBE": [1.5, 1.2, 1.0]}}, "from_the_gas": {"about": "Of an ideal gas that is trapped at every collision, and then either leaves or takes this step, on 15 sites a nm².", "collisions_per_site_and_s_at_10_Pa": [6000.0, 5500.0, 5000.0], "log10_chance_per_collision": {"rev-vdW-DF2": [0.0, 0.0, 0.0], "r²SCAN+rVV10": [0.0, 0.0, 0.0], "optB88-vdW": [0.0, 0.0, 0.0], "RPBE": [0.0, 0.0, 0.0], "range": [0.0, 0.0, 0.0], "range_without_RPBE": [0.0, 0.0, 0.0]}}}, "in_rev-vdW-DF2": {"apart": {"CoCp(CO)2*": "Co to 4 Co; C to 1 Co (×4)"}, "along_the_path": {"before": {"eV_against_the_top_on_the_structures_mesh": -0.19, "parting_Co1–C12_Å": 1.97, "bonded": "Co to 4 Co; C to 1 Co (×4)"}, "top": {"eV_against_the_top_on_the_structures_mesh": 0.0, "parting_Co1–C12_Å": 2.88, "bonded": "Co to 4 Co and 1 Si; C to 1 Co (×3)"}, "after": {"eV_against_the_top_on_the_structures_mesh": -0.11, "parting_Co1–C12_Å": 3.08, "bonded": "Co to 2 Co and 1 Si; C to 1 Co (×3)"}}, "at_the_top": {"bonds_to_the_slab_Å": {"Co1–Co(l)": [2.44, 2.5, 2.66], "Co1–Si(s)": [2.7], "Co1–Co(s)": [2.77], "C6–Co(l)": [2.14], "C12–Co(l)": [1.74], "C14–Co(l)": [1.85]}, "own_bonds_Å": {"Co1–C2": 2.04, "Co1–C4": 2.16, "C2–C4": 1.41, "C4–C6": 1.46, "Co1–C8": 2.32, "C6–C8": 1.44, "Co1–C10": 2.06, "C2–C10": 1.44, "C8–C10": 1.43, "C12–O13": 1.16, "Co1–C14": 1.9, "C14–O15": 1.18}, "bader_charge_e": -0.35, "bader_charges_e": {"Co1": 0.47, "C2": -0.08, "C4": -0.1, "C6": -0.15, "C8": -0.1, "C10": -0.1, "C12": 0.84, "O13": -1.13, "C14": 0.72, "O15": -1.1}, "work_function_eV": {"the_layer_alone": 4.77, "with_it": 4.64}, "wavenumbers_cm-1": "77i 50 66 69 94 103 117 156 165 237 247 288 319 383 418 425 430 452 482 530 569 670 787 798 822 829 878 906 970 983 1034 1050 1082 1237 1301 1335 1380 1406 1793 1939 3082 3123 3137 3140 3158", "structure_Å": "Co1 0.00 0.00 1.67; C2 0.23 0.38 3.66; H3 0.81 -0.31 4.25; C4 0.70 1.55 3.01; H5 1.72 1.92 3.04; C6 -0.42 2.27 2.41; H7 -0.44 3.35 2.31; C8 -1.57 1.43 2.61; H9 -2.60 1.69 2.37; C10 -1.17 0.26 3.34; H11 -1.83 -0.53 3.68; C12 2.84 -0.33 2.05; O13 3.20 -0.58 3.12; C14 -0.07 -1.87 2.00; O15 0.18 -2.59 2.90; Co(s) 0.30 0.05 -1.08; Si(s) -1.89 0.04 -0.25; Co(l) -0.78 -1.86 0.29; Co(l) 2.35 0.00 0.41; Co(l) -0.79 1.96 0.33"}}, "doubts": ["Some of these results are doubtful; see the notes after them."], "notes_on_the_results": {"doubts": ["CoCp(CO)2* has a moment in r²SCAN+rVV10 that differs from rev-vdW-DF2's by over 2 μB, so that energy may include the slab's own magnetism.", "In rev-vdW-DF2 1 of 4 starts of CoCp(CO)2* didn't stay as they were. The lowest of those became CoCp(CO)* + CO*, 0.15 eV above the given state, which may be short-lived.", "On PET-MAD 31 of 112 starts of CoCp(CO)2* broke up, so it may split as it lands. Its state is only the lowest that stayed whole.", "The top has a moment in r²SCAN+rVV10 that differs from rev-vdW-DF2's by over 2 μB, so that energy may include the slab's own magnetism.", "The layer alone has a moment in r²SCAN+rVV10 that differs from rev-vdW-DF2's by over 2 μB, so that energy may include the slab's own magnetism."]}, "run_times": ["a search for a fragment's layers with the learned potential PET-MAD (179 atoms): 6,278 s on 16 vCPUs (AMD EPYC).", "anneals by molecular dynamics, and relaxations with a learned potential, and not DFT (153 atoms): 101 s on one shared H100.", "relaxations with a learned potential, and not DFT (153 atoms): 1 s on one shared H100.", "rev-vdW-DF2 relaxation of a slab in our DFT code, 4 runs (153 atoms): 255 to 503 s each on 16 vCPUs (AMD EPYC, Intel Xeon).", "rev-vdW-DF2 single point on a slab in our DFT code, with a search for lower electronic states, 4 runs (153 to 168 atoms): 82 to 1,539 s each on 16 vCPUs (AMD EPYC, Intel Xeon).", "a search for a fragment's poses with the learned potential PET-MAD (168 atoms): 4,061 s on 16 vCPUs (Intel Xeon).", "a search for a step's saddles with the learned potential PET-MAD (168 atoms): 2,239 s on 16 vCPUs (Intel Xeon).", "rev-vdW-DF2 search for a saddle and its ends in our DFT code, with the learned potential PET-MAD choosing the steps (168 atoms): 3,242 s on 16 vCPUs (Intel Xeon).", "r²SCAN+rVV10 single point on a slab in our DFT code, with a search for lower electronic states, 2 runs (153 to 168 atoms): 297 to 750 s each on 16 vCPUs (AMD EPYC, Intel Xeon).", "optB88-vdW single point on a slab in our DFT code, with a search for lower electronic states, 2 runs (153 to 168 atoms): 218 to 361 s each on 16 vCPUs (Intel Xeon).", "RPBE single point on a slab in our DFT code, with a search for lower electronic states, 2 runs (153 to 168 atoms): 119 to 279 s each on 16 vCPUs (AMD EPYC, Intel Xeon).", "r²SCAN+rVV10 single point on a slab in our DFT code, with a search for lower electronic states, 2 runs (153 to 168 atoms): 686 to 1,190 s each on 32 vCPUs (AMD EPYC).", "rev-vdW-DF2 force constants of an adsorbate by finite differences in our DFT code, 3 runs (168 atoms): 878 to 2,662 s each on 16 vCPUs (AMD EPYC, Intel Xeon)."]}